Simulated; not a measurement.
{"material": "Hf0.5Zr0.5O2 with Be on 3.12% of the cation sites and compensating vacancies on 1.56% of the O sites, as a (111) film at -2% biaxial strain", "wanted": "its permittivity, stiffness and piezoelectric constants", "series": ["Hf0.5Zr0.5O2 with 1 X on cation sites and 1 anion vacancy, in a cell of 32 formula units, as a (111) film at -2% strain: the element X changes", "Hf0.5Zr0.5O2 with 1 Be on cation sites and 1 anion vacancy, in a cell of 32 formula units, as a (111) film: the strain changes", "Fluorite oxides with 1 Be on cation sites and 1 anion vacancy, in a cell of 32 formula units, as a (111) film at -2% strain: the host changes"], "method": "Plane-wave PAW DFT in our DFT code, at 0 K, in a neutral periodic cell of 32 formula units, Zr16Hf15BeO63, with a smooth cutoff centred at 570 eV (510 in HSE06). Structures were searched with the learned potential PET-MAD, and relaxed on the forces of r²SCAN+rVV10. The cations are in one fixed quasi-random arrangement. Vacancies and guest anions are on the lowest sites that a search of each stress-free phase found. The search for the tetragonal phase leans against forms in which Hf and Zr lose their eighth bond, so such a form can lie lower. The film is a bulk cell with no surfaces, whose plane is held at this strain from the same composition's stress-free polar phase (positive is tensile). It can stretch and shear out of that plane. The other phases are clamped to that plane, each in the lowest of the orientations that fit it best. One that wasn't found may last in an orientation that fits less well. Values in r²SCAN, PBEsol and LDA are each relaxed again in that functional, on its own lattice. Gaps are between the last filled and the first empty level on four k-points that include Γ, after a search for lower electronic states, and HSE06's are on the r²SCAN+rVV10 structures. Optical permittivities and Born charges are by perturbation theory, on k-points that our DFT code refines. The ions' harmonic response, the stiffness and the Berry phases are by finite differences on the k-point (¼, ¼, ¼).", "definitions": "Permittivities are relative and at fixed strain, stiffnesses are at fixed field, and piezoelectric constants are the proper ones. All are those of one domain, with no part from moving walls, hopping defects or a change of phase. Axes 1, 2 and 3 are x, y and z, which lie along or near each cell's a, b and c. In the polar phase a is the long axis, and c points along the polarisation as counted from the fluorite structure. The tetragonal phase has a cell like the fluorite's, and its fourfold axis is that of its largest shift, which is usually a. d33f is along the normal of the film, with the plane across it clamped. A mean is a third of the trace. Stiffnesses are the slopes of the stress in the strained state, and C13 is that of σ3. The effective polar frequency is that at which one vibration with all the Born charges' strength would give the ions' part of the permittivity. The shifts are means along axis 3, for a field or a strain along it, and linearity is tested only there. Coordinations are Hoppe's effective ones.", "known_errors": ["Mean errors of r²SCAN+rVV10 against measurements at room temperature, with marks that were set beforehand: monoclinic and polar fluorites' static permittivity, 17% on 4 values (mark 25%); bulk yttria-stabilised zirconia's static permittivity, 21% on 4 values (mark 20%) and 44% on 1 change with doping, which misses; doped tetragonal and cubic films' static permittivity, 41% on 6 values (mark 25%), which misses; yttria-stabilised zirconia's optical permittivity, 9% on 1 value (mark 10%).", "For HfO2 and its alloys alone, the sizes were off by these amounts: static permittivity −31 to +145% (8 values).", "For ZrO2 and its alloys alone, the sizes were off by these amounts: static permittivity −11 to +27% (6 values); optical permittivity +9% (1 value).", "Laboratories differ by up to about half on these permittivities. Stiffnesses, piezoelectric constants, strained films and uncompensated vacancies weren't checked against measurements.", "Against denser k-meshes, in one or two doped cells, the semilocal permittivities, stiffnesses and e33 moved by 0.2% at most, and the shears' e by under 2%, but the one k-point splits tetragonal HfO2's two equal principal values by up to 6%.", "In 16 polar cells VASP, along our DFT code's patterns of shifts, differed on average by 2.9% in the ions' part of ε33, 3.7% in e33 and 0.6% in C33.", "In 3 doped hafnias, the standard deviation between two or three quasi-random arrangements was 0 to 2% in the monoclinic phase's mean static permittivity, 1 to 5% in the polar one's, 18 to 39% in the tetragonal one's and 7 to 43% in e33.", "In 5 doped zirconias, the standard deviation between two or three quasi-random arrangements was 0 to 1% in the monoclinic phase's mean static permittivity, 1 to 10% in the polar one's, 2 to 7% in the tetragonal one's and 3 to 32% in e33."], "doubts": ["Some of these results are doubtful; see the notes after them."], "phases": {"polar orthorhombic (Pca2₁)": {"mean_static_permittivity": {"r²SCAN+rVV10": 22.4, "r²SCAN": 24.7, "PBEsol": 23.7, "LDA": 22.2}, "static_permittivity_normal_to_the_film": {"r²SCAN+rVV10": 23.2, "r²SCAN": 24.3, "PBEsol": 24.5, "LDA": 23.0}, "static_permittivity_11_22_33": {"r²SCAN+rVV10": [19.7, 23.1, 24.5], "r²SCAN": [22.1, 24.9, 27.0], "PBEsol": [20.8, 24.9, 25.3], "LDA": [19.5, 23.4, 23.8]}, "mean_optical_permittivity": {"r²SCAN+rVV10": 4.84, "r²SCAN": 4.82, "PBEsol": 5.27, "LDA": 5.27}, "e33_C_per_m2": {"r²SCAN+rVV10": -1.78, "r²SCAN": -2.02, "PBEsol": -1.7, "LDA": -1.94}, "e31_C_per_m2": {"r²SCAN+rVV10": -1.26, "r²SCAN": -2.02, "PBEsol": -1.2, "LDA": -0.93}, "e32_C_per_m2": {"r²SCAN+rVV10": -1.72, "r²SCAN": -2.29, "PBEsol": -1.65, "LDA": -1.6}, "e15_C_per_m2": {"r²SCAN+rVV10": -0.2, "r²SCAN": -0.64, "PBEsol": -0.2, "LDA": -0.11}, "e24_C_per_m2": {"r²SCAN+rVV10": 0.68, "r²SCAN": 0.56, "PBEsol": 0.73, "LDA": 0.75}, "d33f_pm_per_V": {"r²SCAN+rVV10": -3.15, "r²SCAN": -3.83, "PBEsol": -3.15, "LDA": -2.74}, "C11_C22_C33_GPa": {"r²SCAN+rVV10": [408, 398, 384], "r²SCAN": [372, 378, 380], "PBEsol": [391, 382, 369], "LDA": [423, 401, 378]}, "C23_C13_C12_GPa": {"r²SCAN+rVV10": [137, 130, 166], "r²SCAN": [123, 110, 137], "PBEsol": [135, 129, 161], "LDA": [143, 145, 181]}, "C44_C55_C66_GPa": {"r²SCAN+rVV10": [91, 92, 126], "r²SCAN": [87, 79, 118], "PBEsol": [84, 86, 119], "LDA": [89, 95, 128]}, "gap_eV": {"r²SCAN+rVV10": 4.33, "r²SCAN": 4.38, "PBEsol": 3.88, "LDA": 3.85, "HSE06": 5.51}, "lattice_constants_A": {"r²SCAN+rVV10": [5.209, 5.002, 5.04], "r²SCAN": [5.224, 5.013, 5.055], "PBEsol": [5.202, 4.997, 5.033], "LDA": [5.157, 4.959, 4.99]}, "what_explains_them_in_r²SCAN+rVV10": {"angles_deg": [88.6, 88.6, 88.5], "volume_per_cation_site_A3": 32.79, "density_g_per_cm3": 8.156, "by_element": {"Be": {"coordination": 3.7, "bond_A": 1.691, "bader_charge_e": 1.77, "mean_born_charge_e": 2.14, "shift_against_O_pm_per_MV_per_cm": 0.75, "shift_against_O_pm_per_percent_of_strain": -1.97}, "Hf": {"coordination": 6.7, "bond_A": 2.114, "bader_charge_e": 2.72, "mean_born_charge_e": 5.22, "shift_against_O_pm_per_MV_per_cm": 0.78, "shift_against_O_pm_per_percent_of_strain": -1.15}, "Zr": {"coordination": 6.7, "bond_A": 2.133, "bader_charge_e": 2.68, "mean_born_charge_e": 5.3, "shift_against_O_pm_per_MV_per_cm": 0.82, "shift_against_O_pm_per_percent_of_strain": -1.25}, "O": {"coordination": 3.3, "bond_A": 2.103, "bader_charge_e": -1.36, "mean_born_charge_e": -2.62}}, "mean_stress_in_the_plane_GPa": -6.6, "anions'_mean_polar_shift_A": 0.262, "vacancies'_and_guest_anions'_sites": [{"what": "anion vacancy", "bonded_sites": ["Be", "Hf", "Zr"], "nearest_dopant_A": 2.1}], "effective_polar_frequency_per_cm": 315, "ions'_part_of_the_permittivity_33": {"linear": 19.7, "between fields of ±1 MV/cm": 19.7}, "with_the_ions_clamped": {"e33_C_per_m2": 0.58, "C33_GPa": 449}, "ions'_part_of_e33_C_per_m2": {"linear": -2.36, "between strains of ±0.5%": -2.37}}}, "tetragonal (P4₂/nmc)": {"orientation": "It has its fourfold axis at about 55° to the film's normal.", "mean_static_permittivity": {"r²SCAN+rVV10": 32.2, "r²SCAN": 31.9, "PBEsol": 33.9, "LDA": 31.2}, "static_permittivity_normal_to_the_film": {"r²SCAN+rVV10": 29.1, "r²SCAN": 27.8, "PBEsol": 30.6, "LDA": 31.5}, "static_permittivity's_principal_values": {"r²SCAN+rVV10": [17.9, 32.8, 45.8], "r²SCAN": [17.9, 31.8, 46.1], "PBEsol": [18.9, 34.8, 48.0], "LDA": [18.9, 35.0, 39.8]}, "mean_optical_permittivity": {"r²SCAN+rVV10": 4.8, "r²SCAN": 4.76, "PBEsol": 5.21, "LDA": 5.25}, "gap_eV": {"r²SCAN+rVV10": 4.5, "r²SCAN": 4.53, "PBEsol": 4.01, "LDA": 3.98, "HSE06": 5.66}, "lattice_constants_A": {"r²SCAN+rVV10": [5.083, 5.07, 5.191], "r²SCAN": [5.099, 5.086, 5.224], "PBEsol": [5.079, 5.067, 5.187], "LDA": [5.033, 5.022, 5.113]}, "share_of_Hf_and_Zr_with_eight_bonds_of_those_that_vacancies_allow": {"r²SCAN+rVV10": 0.55, "r²SCAN": 0.52, "PBEsol": 0.55, "LDA": 0.66}, "what_explains_them_in_r²SCAN+rVV10": {"angles_deg": [86.2, 88.3, 89.2], "volume_per_cation_site_A3": 33.35, "density_g_per_cm3": 8.019, "by_element": {"Be": {"coordination": 3.9, "bond_A": 1.672, "bader_charge_e": 1.77, "mean_born_charge_e": 2.07, "shift_against_O_pm_per_MV_per_cm": 0.37}, "Hf": {"coordination": 6.4, "bond_A": 2.119, "bader_charge_e": 2.73, "mean_born_charge_e": 5.18, "shift_against_O_pm_per_MV_per_cm": 0.51}, "Zr": {"coordination": 6.5, "bond_A": 2.141, "bader_charge_e": 2.69, "mean_born_charge_e": 5.29, "shift_against_O_pm_per_MV_per_cm": 0.55}, "O": {"coordination": 3.2, "bond_A": 2.107, "bader_charge_e": -1.36, "mean_born_charge_e": -2.61}}, "mean_stress_in_the_plane_GPa": -1.2, "anions'_mean_tetragonal_shift_along_a_b_c_A": [0.03, 0.02, 0.29], "vacancies'_and_guest_anions'_sites": [{"what": "anion vacancy", "bonded_sites": ["Be", "Hf", "Hf", "Zr"], "nearest_dopant_A": 2.1}], "effective_polar_frequency_per_cm": 248, "ions'_part_of_the_permittivity_33": {"linear": 13.5, "between fields of ±1 MV/cm": 13.5}}}, "monoclinic (P2₁/c)": {"orientation": "It has its long axis (when stress-free) at about 55° to the film's normal, its twofold axis at about 55° to the film's normal and the normal within its acute angle.", "mean_static_permittivity": {"r²SCAN+rVV10": 22.0, "r²SCAN": 22.4, "PBEsol": 22.6, "LDA": 22.0}, "static_permittivity_normal_to_the_film": {"r²SCAN+rVV10": 21.9, "r²SCAN": 22.4, "PBEsol": 22.8, "LDA": 22.1}, "static_permittivity's_principal_values": {"r²SCAN+rVV10": [16.3, 21.6, 28.1], "r²SCAN": [16.5, 21.8, 28.8], "PBEsol": [17.1, 22.2, 28.6], "LDA": [16.8, 21.8, 27.4]}, "mean_optical_permittivity": {"r²SCAN+rVV10": 4.68, "r²SCAN": 4.65, "PBEsol": 5.07, "LDA": 5.09}, "gap_eV": {"r²SCAN+rVV10": 4.51, "r²SCAN": 4.51, "PBEsol": 4.0, "LDA": 3.99, "HSE06": 5.67}, "lattice_constants_A": {"r²SCAN+rVV10": [5.064, 5.132, 5.319], "r²SCAN": [5.076, 5.146, 5.34], "PBEsol": [5.059, 5.129, 5.316], "LDA": [5.017, 5.085, 5.256]}, "what_explains_them_in_r²SCAN+rVV10": {"angles_deg": [84.3, 87.1, 88.7], "volume_per_cation_site_A3": 34.33, "density_g_per_cm3": 7.791, "by_element": {"Be": {"coordination": 3.0, "bond_A": 1.575, "bader_charge_e": 1.76, "mean_born_charge_e": 2.0, "shift_against_O_pm_per_MV_per_cm": 0.29}, "Hf": {"coordination": 6.3, "bond_A": 2.112, "bader_charge_e": 2.72, "mean_born_charge_e": 5.19, "shift_against_O_pm_per_MV_per_cm": 0.51}, "Zr": {"coordination": 6.3, "bond_A": 2.125, "bader_charge_e": 2.69, "mean_born_charge_e": 5.26, "shift_against_O_pm_per_MV_per_cm": 0.46}, "O": {"coordination": 3.1, "bond_A": 2.095, "bader_charge_e": -1.36, "mean_born_charge_e": -2.6}}, "mean_stress_in_the_plane_GPa": -1.8, "vacancies'_and_guest_anions'_sites": [{"what": "anion vacancy", "bonded_sites": ["Be", "Hf", "Zr"], "nearest_dopant_A": 1.9}], "effective_polar_frequency_per_cm": 310, "ions'_part_of_the_permittivity_33": {"linear": 12.1, "between fields of ±1 MV/cm": 12.1}}}}, "changes": {"from": "Hf0.5Zr0.5O2 with Be on 3.12% of the cation sites and compensating vacancies on 1.56% of the O sites, as a (111) film at 0% biaxial strain", "the polar phase's static permittivity normal to the film": {"r²SCAN+rVV10": 0.1, "r²SCAN": 0.4, "PBEsol": 0.1, "LDA": -0.1, "methods_agree_on_the_sign": "too close to tell"}, "the polar phase's e33, in C/m²": {"r²SCAN+rVV10": -0.38, "r²SCAN": -0.79, "PBEsol": -0.37, "LDA": -0.39, "methods_agree_on_the_sign": "yes"}, "the polar phase's d33 with its plane clamped, in pm/V": {"r²SCAN+rVV10": -1.48, "r²SCAN": -1.93, "PBEsol": -1.51, "LDA": -1.46, "methods_agree_on_the_sign": "yes"}, "the tetragonal phase's static permittivity normal to the film, with its fourfold axis at about 55° to the film's normal": {"r²SCAN+rVV10": -11.8, "r²SCAN": -15.4, "PBEsol": -12.0, "LDA": -4.7, "methods_agree_on_the_sign": "yes", "note": "In at least one method the other case's tetragonal cell is far from its pure phase."}, "the monoclinic phase's static permittivity normal to the film, with its long axis (when stress-free) at about 55° to the film's normal, its twofold axis at about 55° to the film's normal and the normal within its acute angle": {"r²SCAN+rVV10": -2.3, "r²SCAN": -0.2, "PBEsol": -0.5, "LDA": -1.4, "methods_agree_on_the_sign": "too close to tell", "note": "In at least one method the other case's monoclinic cell is far from its pure phase."}}, "r²SCAN+rVV10_structure_of_the_polar_phase": {"cell_A": [[10.416, 0.127, 0.12], [0.137, 10.001, 0.12], [0.137, 0.127, 10.078]], "fractional_positions": {"Be": "0.9518 0.9869 0.9277", "Hf": "0.9831 0.9916 0.5059; 0.0169 0.7604 0.2537; 0.9849 0.4975 0.5037; 0.0167 0.2582 0.7488; 0.7336 0.7600 0.5001; 0.7327 0.2589 0.5002; 0.5147 0.7587 0.7522; 0.5184 0.7608 0.2546; 0.4913 0.4944 0.0013; 0.4854 0.4941 0.4992; 0.5192 0.2604 0.7511; 0.2631 0.9849 0.2548; 0.2270 0.7639 0.0066; 0.2315 0.7613 0.5066; 0.2525 0.2638 0.9907", "Zr": "0.0124 0.7622 0.7604; 0.9873 0.4859 0.0035; 0.0154 0.2619 0.2706; 0.7594 0.9892 0.7463; 0.7795 0.9852 0.2386; 0.7355 0.7573 0.0046; 0.7664 0.4887 0.7536; 0.7654 0.4898 0.2500; 0.7432 0.2466 0.0032; 0.4819 0.9907 0.0028; 0.4832 0.9905 0.5013; 0.5203 0.2557 0.2522; 0.2575 0.9894 0.7591; 0.2653 0.4976 0.7494; 0.2664 0.4937 0.2479; 0.2379 0.2598 0.5012", "O": "0.8635 0.8625 0.8791; 0.8795 0.8503 0.6268; 0.8724 0.8565 0.3802; 0.8695 0.8240 0.1362; 0.9344 0.5866 0.8226; 0.8159 0.5893 0.5706; 0.9346 0.5858 0.3197; 0.8137 0.5757 0.0636; 0.8745 0.3471 0.8770; 0.8825 0.3534 0.6257; 0.8685 0.3559 0.3814; 0.8902 0.3414 0.1288; 0.9352 0.0821 0.7970; 0.8118 0.0861 0.5622; 0.9405 0.0851 0.3166; 0.8511 0.0752 0.0485; 0.6113 0.8931 0.8746; 0.6297 0.8931 0.6245; 0.6204 0.8942 0.3738; 0.6316 0.8968 0.1246; 0.6846 0.6613 0.8182; 0.5642 0.6614 0.5687; 0.6846 0.6581 0.3236; 0.5673 0.6587 0.0753; 0.6215 0.3918 0.8766; 0.6332 0.3952 0.6254; 0.6176 0.3923 0.3758; 0.6384 0.3897 0.1250; 0.6851 0.1603 0.8185; 0.5646 0.1601 0.5691; 0.6927 0.1606 0.3121; 0.5719 0.1545 0.0688; 0.3625 0.8560 0.8800; 0.3786 0.8529 0.6298; 0.3692 0.8512 0.3801; 0.3841 0.8529 0.1284; 0.4357 0.5896 0.8192; 0.3174 0.5898 0.5688; 0.4345 0.5876 0.3158; 0.3167 0.5878 0.0664; 0.3755 0.3605 0.8724; 0.3850 0.3551 0.6247; 0.3691 0.3561 0.3735; 0.3907 0.3535 0.1206; 0.4269 0.0963 0.8247; 0.3136 0.0886 0.5761; 0.4339 0.0860 0.3184; 0.3036 0.0888 0.0731; 0.0998 0.9021 0.8913; 0.1288 0.8969 0.6337; 0.1187 0.8950 0.3847; 0.1391 0.8838 0.1414; 0.1847 0.6686 0.8228; 0.0667 0.6603 0.5762; 0.1852 0.6581 0.3294; 0.0711 0.6459 0.0806; 0.1240 0.3965 0.8753; 0.1337 0.3944 0.6269; 0.1186 0.3984 0.3771; 0.1352 0.3619 0.1239; 0.1769 0.1607 0.8333; 0.0638 0.1642 0.5638; 0.1853 0.1591 0.3202"}}, "notes_on_the_results": {"doubts": ["In every method the tetragonal cell has distorted with the cell's own period, and only 52 to 66% of the Hf and Zr that could have eight bonds keep them. That can halve its permittivity.", "In every method the monoclinic cell lies 36 to 43% of the way from the pure phase to the tetragonal phase, so its permittivity can be far from an undistorted one's."]}, "run_times": ["one phase's search with PET-MAD, and its r²SCAN+rVV10 relaxations in our DFT code, 6 runs (95 atoms): 716 to 2,629 s each on 8 vCPUs (AMD EPYC).", "one phase's r²SCAN+rVV10 relaxations in our DFT code as a clamped film, with starts and steps from PET-MAD, 3 runs (95 atoms): 271 to 845 s each on 8 vCPUs (AMD EPYC, Intel Xeon).", "r²SCAN+rVV10 relaxations and responses to fields and strains, for 3 phases, in our DFT code (95 atoms): 3,205 s on 16 vCPUs (AMD EPYC).", "the phases relaxed again in r²SCAN, in our DFT code, with steps from PET-MAD (95 atoms): 377 s on 8 vCPUs (Intel Xeon).", "r²SCAN relaxations and responses to fields and strains, for 3 phases, in our DFT code (95 atoms): 2,266 s on 16 vCPUs (Intel Xeon).", "the phases relaxed again in PBEsol, in our DFT code, with steps from PET-MAD (95 atoms): 170 s on 8 vCPUs (AMD EPYC).", "PBEsol relaxations and responses to fields and strains, for 3 phases, in our DFT code (95 atoms): 1,372 s on 16 vCPUs (AMD EPYC).", "the phases relaxed again in LDA, in our DFT code, with steps from PET-MAD (95 atoms): 149 s on 8 vCPUs (AMD EPYC).", "LDA relaxations and responses to fields and strains, for 3 phases, in our DFT code (95 atoms): 795 s on 16 vCPUs (AMD EPYC).", "HSE06 single points in our DFT code, with a search for lower electronic states (95 atoms): 30 s on one H100."]}